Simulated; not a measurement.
{"material": "amorphous Si₄₆Y₂₈Al₂₆ oxynitride with 12% N", "family": "silicate, aluminate and oxynitride glasses", "design": {"Al": 26, "Mg": 0, "Sr": 0, "La": 0, "Y": 28, "Sc": 0, "Ta": 0, "Ti": 0, "nitrogen": 12}, "nominal_atomic_percent": {"Si": 17.48, "Y": 10.64, "Al": 9.88, "O": 54.57, "N": 7.44}, "method": "A learned potential (a NEP fitted to r²SCAN) cooled 16 melts of about 400 atoms from 3752 K at 7 K/ps in LAMMPS. Anions were kept from pairing in the melts, and any percentage of N in the name is of the anions. The densities and neighbours are the potential's, at 300 K, over the 16 that stayed amorphous. The mean coordination counts the anions around a cation, which lie within 2.4 Å of Al, 2.1 Å of Si and 3 Å of Y, or 0.1 Å more for nitrogen. The neighbours are counted in the same way. The rest are means over small cells, which the potential quenched faster. r²SCAN in the DFT code relaxed the atoms without spin, in a cell whose volume the potential had set, and HSE06 was run on the result. A gap lies between a cell's highest filled and lowest empty levels at Γ, so tail and defect states count. The formation energy is from the elements' crystals and O₂ and N₂ molecules, with no correction. The quench is many orders of magnitude faster than any real melt's, and the glass has no hydrogen or pores, so a deposited film may be denser or lighter. This composition may crystallise, unmix or lose nitrogen when it is really melted.", "check_against_measurements": {"summary": "This method's density was compared with 56 measurements on bulk silicate, aluminate and oxynitride glasses, of which 23 were new after the potential's last refit. It was 4% low on average and 11% low at worst, in the only glass with Ta, and a change between two glasses was off by 3.7% (root mean square). Only one glass had Ti, and every one with nitrogen also had Mg, Sr, Sc, Y or La. The number density is the same quantity over the known mean mass, so it has the same errors. No deposited film was compared, and nor was any gap, formation energy or coordination number.", "properties": {"density": {"bar": "met", "least_change_taken_as_resolved": "8%"}, "number density": {"bar": "met", "least_change_taken_as_resolved": "8%"}}}, "density_g_per_cm3": {"mean": 3.421, "standard_error": 0.008}, "atoms_per_nm3": {"mean": 76.88, "standard_error": 0.192}, "mean_coordination": {"mean": 4.813, "standard_error": 0.012}, "formation_energy_ev_per_atom": {"mean": -2.971, "standard_error": 0.007}, "r2scan_gap_ev": {"mean": 3.92, "standard_error": 0.189}, "hse06_gap_ev": {"mean": 4.842, "standard_error": 0.197}, "each_glass_density_g_per_cm3": [3.443, 3.45, 3.456, 3.412, 3.447, 3.474, 3.44, 3.398, 3.41, 3.369, 3.359, 3.387, 3.401, 3.45, 3.4, 3.444], "neighbours": {"Al": {"O": {"number": 3.758, "distance_angstrom": 1.806}, "N": {"number": 0.489, "distance_angstrom": 1.882}}, "Si": {"O": {"number": 3.182, "distance_angstrom": 1.643}, "N": {"number": 0.821, "distance_angstrom": 1.713}}, "Y": {"O": {"number": 6.081, "distance_angstrom": 2.39}, "N": {"number": 0.591, "distance_angstrom": 2.502}}}, "small_cells": {"asked": 6, "relaxed": 6, "with_hse06": 6, "whose_relaxation_ended_early": 0, "with_crystalline_order": 0}, "run_times": ["a learned potential's quench at 7 K/ps in LAMMPS, 4 melts to a run, 4 runs (400 atoms): 3,305 to 3,688 s each on 4 vCPUs (Intel Xeon).", "a learned potential's quench of 6 small cells in LAMMPS (79 atoms): 219 s on 4 vCPUs (AMD EPYC).", "r²SCAN relaxation, 6 runs (79 atoms): 23 to 87 s each on 16 vCPUs (Intel Xeon).", "r²SCAN single point, 6 runs (79 atoms): 8 to 18 s each on 16 vCPUs (Intel Xeon).", "HSE06 single point, 6 runs (79 atoms): 17 to 30 s each on 16 vCPUs (Intel Xeon)."]}